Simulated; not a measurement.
{"formula": "Sr2MnCmO6", "space_group": "P2_1/c", "property": "Bader charges", "method": {"name": "r²SCAN+U (U = 1.7 eV on Mn), with Bader's analysis of the density", "program": "our DFT code", "known_error": "In our tests on over 100 crystals, our DFT code's and VASP's mean charges of an element differed by 0.01 e in the median, and by about 0.3 e at most, in perchlorates, where our DFT code's match a calculation with all the electrons."}, "notes": ["A Bader charge is not an oxidation state: in a salt it's usually smaller, and in an alloy it also counts how the atoms share the space.", "Our own script averages the atoms' charges, and gives any maximum of the density on a bond between two like atoms of a non-metal or metalloid to those atoms.", "Electrons between the atoms, as in an electride, count as an atom's unless the density has a maximum there.", "The values leave out spin–orbit coupling.", "The remaining notes are on the crystal's structure and ground state.", "Nearly all the compounds of Cm from which the hull is built are copies of like elements' compounds, so a missing competing phase is likelier than usual.", "r²SCAN+U can choose the wrong magnetic order, or give one to a crystal that really has none."], "caution": "The crystal's structure or ground state is in some doubt; see the notes after the results.", "structure": {"cell": {"a": 5.767, "b": 5.731, "c": 9.876, "beta": 125.17}, "sites": [["Sr", "4e", 0.2419, 0.0222, 0.7478], ["Mn", "2a", 0, 0, 0], ["Cm", "2d", 0.5, 0, 0.5], ["O", "4e", 0.1726, 0.2399, 0.4659], ["O", "4e", 0.2229, 0.7096, 0.4657], ["O", "4e", 0.2987, 0.0102, 0.2341]], "relaxed_in": "r²SCAN+U (U = 1.7 eV on Mn)", "starting_structure": "a guess, made by putting other elements into another crystal's structure, with its cell estimated from like compounds, by learned potentials and a fit to DFT's volumes"}, "values": {"mean_charges_e": {"Sr": 1.62, "Mn": 1.99, "Cm": 2.21, "O": -1.24}, "mean_basin_volumes_Å3": {"Sr": 16.3, "Mn": 6.8, "Cm": 14.7, "O": 13.2}}, "ground_state": {"method": "r²SCAN+U", "program": "our DFT code", "energy_above_hull_meV_per_atom": 54, "magnetic_order": "ferromagnetic"}, "notes_on_the_results": {"notes": ["The remaining notes are on the crystal's structure and ground state.", "The crystal comes out as a metal with its U, which suits insulators: a U favours moments, and an order of charges or orbitals that would open a gap can be missed."]}, "run_times": {"this_property": ["Our DFT code, r²SCAN+U single point with Bader charges (20 atoms, 336 k-points, spin-polarised): 2.5 min on 16 vCPUs (Intel Xeon)."]}}